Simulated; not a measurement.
{"series": "Ions by the loss of F from TaF₄₋ₙClₙ, in the gas", "what_changes": "the number of F ligands that Cl replaces, n", "about": "These values are gathered from the members' own records, and the series may have further members that aren't given here. A pair of members is compared in the methods that have both. The methods disagree on it if two put it in opposite orders, each by more than any stated margin, and it's otherwise too close to tell if one is within that margin. Signs are counted likewise. A percentage is null where the mean size is within the margin. Agreement between methods doesn't show that they're right.", "quantities": [{"quantity": "the threshold at 0 K of dissociative attachment, with the electron on what is lost, in eV", "methods_and_checks": ["A threshold is the least energy that an electron has to bring for the parts at rest, with no barrier or resonance calculated, and a negative one means that the step gives out energy. Single points in PySCF, in a triple-zeta basis with diffuse functions (quadruple zeta for CCSD(T)), on ωB97X-D3(BJ) structures, with a shared spin–orbit shift and, unless the value is vertical, zero-point energy. A member may never have been made. Each ion has the lowest form that any start reached. Other isomers weren't searched for, and may lie lower. Thresholds of attachment aren't checked against measurements."], "members": [{"member": "e⁻ + TaF3Cl → TaF2Cl + F⁻", "ωB97M-V": 2.38, "PBE0-D3(BJ)": 2.54, "r²SCAN-D4": 2.68, "B2GP-PLYP-D3(BJ)": 2.41, "CCSD(T)": 2.33}, {"member": "e⁻ + TaF2Cl2 → TaFCl2 + F⁻", "note": "The triplet of TaFCl2 lies too close to its singlet to be sure of its spin. In ωB97M-V, TaFCl2 is a mixture of spins (⟨S²⟩ is 0.29, against 0.00 for a pure singlet), and no energy is corrected for that.", "ωB97M-V": 2.44, "PBE0-D3(BJ)": 2.58, "r²SCAN-D4": 2.68, "B2GP-PLYP-D3(BJ)": 2.49, "CCSD(T)": 2.43}, {"member": "e⁻ + TaFCl3 → TaCl3 + F⁻", "note": "The methods disagree on the spin of TaCl3: the triplet is lower in PBE0-D3(BJ), by up to 0.03 eV. The relaxed TaCl3 is taken as the singlet in every method. In ωB97M-V, TaCl3 is a mixture of spins (⟨S²⟩ is 0.43, against 0.00 for a pure singlet), and no energy is corrected for that.", "ωB97M-V": 2.46, "PBE0-D3(BJ)": 2.6, "r²SCAN-D4": 2.68, "B2GP-PLYP-D3(BJ)": 2.51, "CCSD(T)": 2.46}], "agreement": {"margin": 0.05, "all methods": {"on_each_member's_sign": {"agree": 3, "disagree": 0}, "on_each_pair's_order": {"agree": 0, "disagree": 0, "too_close_to_tell": 3}}, "PBE0-D3(BJ) against ωB97M-V": {"on_each_member's_sign": {"agree": 3, "disagree": 0}, "on_each_pair's_order": {"agree": 1, "disagree": 0, "too_close_to_tell": 2}, "mean_difference": 0.147, "mean_absolute_difference_as_percent_of_the_mean_size": 6.0, "mean_absolute_difference_in_changes_between_members_as_percent_of_their_mean_size": 25.0}, "r²SCAN-D4 against ωB97M-V": {"on_each_member's_sign": {"agree": 3, "disagree": 0}, "on_each_pair's_order": {"agree": 0, "disagree": 0, "too_close_to_tell": 3}, "mean_difference": 0.253, "mean_absolute_difference_as_percent_of_the_mean_size": 10.4, "mean_absolute_difference_in_changes_between_members_as_percent_of_their_mean_size": 100.0}, "B2GP-PLYP-D3(BJ) against ωB97M-V": {"on_each_member's_sign": {"agree": 3, "disagree": 0}, "on_each_pair's_order": {"agree": 2, "disagree": 0, "too_close_to_tell": 1}, "mean_difference": 0.0433, "mean_absolute_difference_as_percent_of_the_mean_size": 1.8, "mean_absolute_difference_in_changes_between_members_as_percent_of_their_mean_size": 25.0}, "CCSD(T) against ωB97M-V": {"on_each_member's_sign": {"agree": 3, "disagree": 0}, "on_each_pair's_order": {"agree": 2, "disagree": 0, "too_close_to_tell": 1}, "mean_difference": -0.02, "mean_absolute_difference_as_percent_of_the_mean_size": 0.8, "mean_absolute_difference_in_changes_between_members_as_percent_of_their_mean_size": 62.5}}}, {"quantity": "the threshold at 0 K of dissociative ionisation, in eV", "methods_and_checks": ["A threshold is the least energy that an electron has to bring for the parts at rest, with no barrier or resonance calculated, and a negative one means that the step gives out energy. Single points in PySCF, in a triple-zeta basis with diffuse functions (quadruple zeta for CCSD(T)), on ωB97X-D3(BJ) structures, with a shared spin–orbit shift and, unless the value is vertical, zero-point energy. A member may never have been made. Each ion has the lowest form that any start reached. Other isomers weren't searched for, and may lie lower. The check that follows covers only the members that are marked as within it. On 16 measured thresholds of dissociative ionisation (of halomethanes, three hydrides and three carbonyls), ωB97M-V is off by a mean of 0.25 eV (2.1%), which passes the limit of 3% that was set beforehand, as do its trends."], "members": [{"member": "e⁻ + TaF2Cl2 → TaFCl2⁺ + F + 2 e⁻", "ωB97M-V": 13.64, "PBE0-D3(BJ)": 13.49, "r²SCAN-D4": 13.62, "B2GP-PLYP-D3(BJ)": 13.54, "CCSD(T)": 13.56}, {"member": "e⁻ + TaFCl3 → TaCl3⁺ + F + 2 e⁻", "ωB97M-V": 13.49, "PBE0-D3(BJ)": 13.33, "r²SCAN-D4": 13.45, "B2GP-PLYP-D3(BJ)": 13.36, "CCSD(T)": 13.39}], "agreement": {"margin": 0.05, "all methods": {"on_each_member's_sign": {"agree": 2, "disagree": 0}, "on_each_pair's_order": {"agree": 1, "disagree": 0}}, "PBE0-D3(BJ) against ωB97M-V": {"on_each_member's_sign": {"agree": 2, "disagree": 0}, "on_each_pair's_order": {"agree": 1, "disagree": 0}, "mean_difference": -0.155, "mean_absolute_difference_as_percent_of_the_mean_size": 1.1, "mean_absolute_difference_in_changes_between_members_as_percent_of_their_mean_size": 6.7}, "r²SCAN-D4 against ωB97M-V": {"on_each_member's_sign": {"agree": 2, "disagree": 0}, "on_each_pair's_order": {"agree": 1, "disagree": 0}, "mean_difference": -0.03, "mean_absolute_difference_as_percent_of_the_mean_size": 0.2, "mean_absolute_difference_in_changes_between_members_as_percent_of_their_mean_size": 13.3}, "B2GP-PLYP-D3(BJ) against ωB97M-V": {"on_each_member's_sign": {"agree": 2, "disagree": 0}, "on_each_pair's_order": {"agree": 1, "disagree": 0}, "mean_difference": -0.115, "mean_absolute_difference_as_percent_of_the_mean_size": 0.8, "mean_absolute_difference_in_changes_between_members_as_percent_of_their_mean_size": 20.0}, "CCSD(T) against ωB97M-V": {"on_each_member's_sign": {"agree": 2, "disagree": 0}, "on_each_pair's_order": {"agree": 1, "disagree": 0}, "mean_difference": -0.09, "mean_absolute_difference_as_percent_of_the_mean_size": 0.7, "mean_absolute_difference_in_changes_between_members_as_percent_of_their_mean_size": 13.3}}}, {"quantity": "the threshold at 0 K of dissociative attachment, with the electron on what remains, in eV", "methods_and_checks": ["A threshold is the least energy that an electron has to bring for the parts at rest, with no barrier or resonance calculated, and a negative one means that the step gives out energy. Single points in PySCF, in a triple-zeta basis with diffuse functions (quadruple zeta for CCSD(T)), on ωB97X-D3(BJ) structures, with a shared spin–orbit shift and, unless the value is vertical, zero-point energy. A member may never have been made. Each ion has the lowest form that any start reached. Other isomers weren't searched for, and may lie lower. Thresholds of attachment aren't checked against measurements."], "members": [{"member": "e⁻ + TaF2Cl2 → TaFCl2⁻ + F", "ωB97M-V": 4.64, "PBE0-D3(BJ)": 4.66, "r²SCAN-D4": 4.91, "B2GP-PLYP-D3(BJ)": 4.64, "CCSD(T)": 4.52}, {"member": "e⁻ + TaFCl3 → TaCl3⁻ + F", "note": "The doublet of TaCl3⁻ lies too close to its quartet to be sure of its spin.", "ωB97M-V": 4.53, "PBE0-D3(BJ)": 4.4, "r²SCAN-D4": 4.68, "B2GP-PLYP-D3(BJ)": 4.62, "CCSD(T)": 4.5}], "agreement": {"margin": 0.05, "all methods": {"on_each_member's_sign": {"agree": 2, "disagree": 0}, "on_each_pair's_order": {"agree": 0, "disagree": 0, "too_close_to_tell": 1}}, "PBE0-D3(BJ) against ωB97M-V": {"on_each_member's_sign": {"agree": 2, "disagree": 0}, "on_each_pair's_order": {"agree": 1, "disagree": 0}, "mean_difference": -0.055, "mean_absolute_difference_as_percent_of_the_mean_size": 1.6, "mean_absolute_difference_in_changes_between_members_as_percent_of_their_mean_size": 136.4}, "r²SCAN-D4 against ωB97M-V": {"on_each_member's_sign": {"agree": 2, "disagree": 0}, "on_each_pair's_order": {"agree": 1, "disagree": 0}, "mean_difference": 0.21, "mean_absolute_difference_as_percent_of_the_mean_size": 4.6, "mean_absolute_difference_in_changes_between_members_as_percent_of_their_mean_size": 109.1}, "B2GP-PLYP-D3(BJ) against ωB97M-V": {"on_each_member's_sign": {"agree": 2, "disagree": 0}, "on_each_pair's_order": {"agree": 0, "disagree": 0, "too_close_to_tell": 1}, "mean_difference": 0.045, "mean_absolute_difference_as_percent_of_the_mean_size": 1.0, "mean_absolute_difference_in_changes_between_members_as_percent_of_their_mean_size": 81.8}, "CCSD(T) against ωB97M-V": {"on_each_member's_sign": {"agree": 2, "disagree": 0}, "on_each_pair's_order": {"agree": 0, "disagree": 0, "too_close_to_tell": 1}, "mean_difference": -0.075, "mean_absolute_difference_as_percent_of_the_mean_size": 1.6, "mean_absolute_difference_in_changes_between_members_as_percent_of_their_mean_size": 81.8}}}]}